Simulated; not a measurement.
{"formula": "CoCrSe4", "space_group": "P2/m", "property": "magnetocrystalline anisotropy and orbital moments", "method": {"name": "r²SCAN with spin–orbit coupling, in the projected form, by second variation, summed by tetrahedra", "program": "dft", "known_error": "On 20 ferromagnetic metals in our tests, given their measured structures and orders, it had the measured easy direction for 16 and the anisotropy constant within a factor of two for 10, but another order can reverse its sign. r²SCAN has no unique form for spins that can tilt. On 60 random magnets with small cells, in the DFT code but with smearing, older PAW data and coarser k-meshes, the spin–orbit part in its multicollinear form, which we trust less, differed from the projected form's by a median of 21%, and had the other sign for 6. In the projected form, second variation came within 10% of self-consistent runs for 56 of the 58 of those that had both."}, "notes": ["The anisotropy is for 0 K, and includes the dipolar energy. We haven't tested the orbital moments against measurements.", "An element's sites are numbered as they come in the structure.", "The remaining notes are on the crystal's structure and ground state.", "Without a U, r²SCAN+rVV10 can turn an insulating sulfide or selenide with moments into a metal, as r²SCAN did GaV₄S₈ in our tests, though most such metals had no gap in HSE06 either.", "r²SCAN+rVV10 can give a metal moments that are too large, or that the real one lacks, and can choose the wrong order."], "caution": "Some of these results are doubtful; see the notes after them.", "structure": {"cell": {"a": 5.473, "b": 3.491, "c": 5.982, "beta": 89.73}, "sites": [["Co", "1a", 0, 0, 0], ["Cr", "1f", 0, 0.5, 0.5], ["Se", "2m", 0.2572, 0, 0.6739], ["Se", "2n", 0.2408, 0.5, 0.1506]], "relaxed_in": "r²SCAN+rVV10", "starting_structure": "a calculated one from the Alexandria database"}, "values": {"anisotropy_constant_MJ_per_m3": 0.061, "anisotropy_energy_meV_per_magnetic_atom": 0.043, "easy_axis": "b", "hard_axis": "[1 0 −4]", "direction_is_clear_of_the_k_point_error": false, "spin_magnetisation_T": 0.27, "orbital_moments_μB": {"spins along b": {"Co": 0.027, "Cr": -0.011, "Se1": 0.004, "Se2": -0.002}, "spins along [1 0 0.21]": {"Co": 0.024, "Cr": -0.012, "Se1": 0.001, "Se2": -0.002}}}, "ground_state": {"method": "r²SCAN+rVV10", "program": "dft", "energy_above_hull_meV_per_atom": 82, "magnetic_order": "ferromagnetic"}, "notes_on_the_results": {"notes": ["Spin–orbit coupling is added to the collinear state by second variation. In r²SCAN the spin moments within atomic spheres are Co 0.32, Cr 2.61, Se1 −0.11, Se2 −0.08 μB. The magnetic atoms are taken to be those of Cr.", "The easiest direction comes out as b. Spins along [1 0 0.21] cost 0.043 meV per magnetic atom more, and along [1 0 −4], the hardest, 0.190. The barrier between the first two is K = 0.061 MJ/m³, to within about 0.039 from the k-points and how they are summed. K is too near its error, so which direction is easier isn't settled.", "In meV per magnetic atom, the energy along [1 0 0.21] less that along b is made of −0.0158 from spin–orbit coupling in second variation with smearing, +0.0313 from removing the smearing and +0.0276 from the dipolar fields between the atoms (without a sample's shape). Half the change in each element's spin–orbit energy is Co +0.0410, Cr −0.0379, Se +0.0095. That splits what two elements cause together equally between them, and would add up to the first part if second order were exact. Here the shares add up to +0.0125, which is far from it, so they are at best a rough guide to which element causes the anisotropy.", "Orbital moments are means over a site's atoms, projected on orthogonalised (Löwdin) atomic orbitals, in second variation, and positive where parallel to the atom's spin.", "The anisotropy field 2|K|/M would be 0.56 T and the hardness 1.02, but no field, magnetic hardness or energy product is given as a value, since K's sign isn't settled.", "The elements' parts nearly cancel, so second variation may be far off a self-consistent result.", "The dipolar part is summed over the spin density of the run without spin–orbit coupling. It leaves out each atom's field on itself, taking an atom to be all the points that lie nearest to it. With touching spheres as the atoms, it would be +0.0272 meV per magnetic atom, in place of +0.0276.", "In its projected form, r²SCAN sees the spin density only along the direction that is being tested, so a tilt of the spins away from that direction has no exchange field.", "The finest k-mesh has 9,720 points. The directions' energies are summed on it by tetrahedra, which have no smearing but converge more slowly with the k-mesh. The density, the spin and orbital moments and the elements' shares have a Gaussian smearing of 0.1 eV. The PAW data and the cutoff, of 561 eV, are the defaults of the DFT code."]}, "run_times": {"this_property": ["r²SCAN single point (6 atoms, 360 k-points, spin-polarised): 78 s on 4 vCPUs (Intel Xeon).", "NumPy and SciPy, dipolar sum over the spin density: 7 s on 4 vCPUs (Intel Xeon).", "r²SCAN single point with force-theorem magnetic anisotropy, continued from the converged state, 2 runs (6 atoms, 360 k-points, spin-polarised): 10 min (2,880-point k-mesh for the non-self-consistent bands) and 22 min (9,720-point k-mesh for the non-self-consistent bands) on 4 vCPUs (Intel Xeon).", "Together these used 2.2 vCPU-hours."]}}